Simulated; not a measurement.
{"formula": "Nb4FeSi", "space_group": "P4/mcc", "property": "magnetocrystalline anisotropy and orbital moments", "method": {"name": "r²SCAN with spin–orbit coupling, in the projected form, by second variation, summed by tetrahedra", "program": "dft", "known_error": "On 20 ferromagnetic metals in our tests, given their measured structures and orders, it had the measured easy direction for 16 and the anisotropy constant within a factor of two for 10, but another order can reverse its sign. r²SCAN has no unique form for spins that can tilt. On 60 random magnets with small cells, in the DFT code but with smearing, older PAW data and coarser k-meshes, the spin–orbit part in its multicollinear form, which we trust less, differed from the projected form's by a median of 21%, and had the other sign for 6. In the projected form, second variation came within 10% of self-consistent runs for 56 of the 58 of those that had both."}, "notes": ["The anisotropy is for 0 K, and includes the dipolar energy. We haven't tested the orbital moments against measurements.", "The remaining notes are on the crystal's structure and ground state.", "A real form can lie above another if it is made at high pressure or temperature. DFT can also misrank two forms, as r²SCAN puts rutile above anatase, and hcp Co above bcc.", "r²SCAN puts the magnetic metals Cr, Fe and Co too low in energy beside many of their compounds, so one that has been made can seem unstable, most of all where that element is among its competing phases.", "r²SCAN can give a metal moments that are too large, or that the real one lacks, and can choose the wrong order."], "structure": {"cell": {"a": 6.243, "c": 4.981}, "sites": [["Nb", "8m", 0.1557, 0.3353, 0], ["Fe", "2a", 0, 0, 0.25], ["Si", "2c", 0.5, 0.5, 0.25]], "relaxed_in": "r²SCAN", "starting_structure": "a calculated one from the Materials Project"}, "values": {"anisotropy_constant_MJ_per_m3": -0.087, "anisotropy_energy_meV_per_magnetic_atom": -0.053, "easy_plane_at_right_angles_to": "c", "direction_is_clear_of_the_k_point_error": false, "orbital_moments_μB": {"spins along c": {"Nb": -0.003, "Fe": 0.058}, "spins along a": {"Nb": 0.002, "Fe": 0.041}}}, "ground_state": {"method": "r²SCAN", "program": "dft", "energy_above_hull_meV_per_atom": 79, "magnetic_order": "antiferromagnetic"}, "notes_on_the_results": {"notes": ["In the calculated order, spins are parallel out to 4.98 Å, and opposed in all of the Fe–Fe pairs at 6.24 Å and in all at 6.72 Å. The real crystal's pattern can be another.", "Spin–orbit coupling is added to the collinear state by second variation. In r²SCAN the spin moments within atomic spheres are Nb ±0.03, Fe ±1.87 μB.", "The spins come out lying in the plane at right angles to c. Along c they cost 0.053 meV per magnetic atom more, so K = −0.087 MJ/m³, to within about 0.048 from the k-points and how they are summed. K is too near its error, so which direction is easier isn't settled.", "In meV per magnetic atom, the energy along a less that along c is made of −0.149 from spin–orbit coupling in second variation with smearing, +0.058 from removing the smearing and +0.039 from the dipolar fields between the atoms (without a sample's shape). Half the change in each element's spin–orbit energy is Nb −0.031, Fe −0.145, Si +0.001. That splits what two elements cause together equally between them, and would add up to the first part if second order were exact.", "Orbital moments are means over a site's atoms, projected on orthogonalised (Löwdin) atomic orbitals, in second variation, and positive where parallel to the atom's spin.", "The dipolar part is summed over the spin density of the run without spin–orbit coupling. It leaves out each atom's field on itself, taking an atom to be all the points that lie nearest to it. With touching spheres as the atoms, it would be +0.038 meV per magnetic atom, in place of +0.039.", "In its projected form, r²SCAN sees the spin density only along the direction that is being tested, so a tilt of the spins away from that direction has no exchange field.", "The finest k-mesh has 864 points. The directions' energies are summed on it by tetrahedra, which have no smearing but converge more slowly with the k-mesh. The density, the spin and orbital moments and the elements' shares have a Gaussian smearing of 0.1 eV. The PAW data and the cutoff, of 561 eV, are the defaults of the DFT code.", "The remaining notes are on the crystal's structure and ground state.", "Another structure of this formula, one from Alexandria in space group I422, lies 61 meV per atom below the crystal."]}, "run_times": {"this_property": ["r²SCAN single point (24 atoms, 108 k-points, spin-polarised): 25 s on 8 vCPUs (Intel Xeon).", "NumPy and SciPy, dipolar sum over the spin density: 10 s on 8 vCPUs (Intel Xeon).", "r²SCAN single point with force-theorem magnetic anisotropy, continued from the converged state (24 atoms, 108 k-points, 864-point k-mesh for the non-self-consistent bands, spin-polarised): 6.2 min on 8 vCPUs (Intel Xeon).", "Together these used 54 vCPU-minutes."]}}